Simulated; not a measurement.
{"formula": "Ba2VO4", "space_group": "I4/mmm", "property": "relaxed structure and formation energy", "method": {"name": "r²SCAN+U (U = 1 eV on V)", "program": "dft", "known_error": "On oxides and halides with a U in our tests, it missed measured formation enthalpies by 0.03 eV per atom and volumes by 1% on average. Its competing phases and elements may have used any of our builds. Put on one zero, their energies agreed within 0.13 meV per atom in nine of ten, but about one magnetic run in fifty ended in another state."}, "notes": ["The hull is built from a list of measured and predicted phases of these elements, in the same method. Most of those were relaxed by a learned potential and then loosely by DFT, which in a few left the potential's cell as it was.", "The energies of the metals with a U, and of O₂, F₂ and Cl₂, each have a shift that is fitted to measured formation enthalpies.", "A label such as O1 counts that element's sites, in the structure's order.", "The formation energy is relative to bcc Ba, V's fitted energy and O₂'s fitted energy.", "Its gap is called direct or indirect in the zone of the magnetic cell, which is twice as large as the crystal's primitive cell and folds its bands.", "In our tests on six oxides and oxyhalides of Ti or V with one d electron, the gap in r²SCAN with a U was 0.1 to 0.7 eV too narrow in three, but about 0.8 too wide in the three whose measured gaps are only 0.1 to 0.2 eV.", "r²SCAN+U can choose the wrong magnetic order, or give one to a crystal that really has none.", "A U can give moments to a compound with one d electron that really has none, as it does the metal SrVO₃, and VO₂, whose ions really pair."], "caution": "Some of these results are doubtful; see the notes after them.", "structure": {"cell": {"a": 4.037, "c": 13.047}, "sites": [["Ba", "4e", 0, 0, 0.3596], ["V", "2a", 0, 0, 0], ["O", "4c", 0, 0.5, 0], ["O", "4e", 0, 0, 0.1441]], "relaxed_in": "r²SCAN+U (U = 1 eV on V)", "before_relaxation": {"source": "a calculated one from the Alexandria database", "space_group": "I4/mmm", "cell": {"a": 4.094, "c": 13.201}, "sites": [["Ba", "4e", 0, 0, 0.3595], ["V", "2a", 0, 0, 0], ["O", "4c", 0, 0.5, 0], ["O", "4e", 0, 0, 0.1453]]}}, "values": {"formation_energy_eV_per_atom": -2.937, "energy_above_hull_meV_per_atom": 21, "band_gap_eV": 1.18, "gap_is_direct": false, "least_direct_gap_eV": 1.26, "density_g_per_cm3": 6.09, "volume_Å3_per_atom": 15.19, "magnetic_order": "antiferromagnetic", "kind_of_order_is_decided_in_this_method": true, "net_moment_μB_per_formula_unit": 0.0, "dimensions_of_bonding": 3, "is_polar": false, "nearest_neighbours_Å": {"V–O": 1.88, "Ba–O": 2.73}, "neighbours": {"Ba": "9 O (4 at 2.73, 1 at 2.81 and 4 at 2.85 Å)", "V": "6 O (2 at 1.88 and 4 at 2.02 Å) [VO₆ octahedron]", "O1": "2 V at 2.02 Å (180° apart) and 4 Ba at 2.73 Å", "O2": "1 V at 1.88 Å and 5 Ba (1 at 2.81 and 4 at 2.85 Å)"}, "shortest_distances_of_other_pairs_Å": {"Ba–V": 3.39, "Ba–Ba": 3.66}, "lowest_mixture_of_other_formulas": [{"formula": "Ba3VO5", "space_group": "P4/ncc", "share_of_atoms": 0.571, "formation_energy_eV_per_atom": -2.941, "structure_is_by_analogy": true}, {"formula": "Ba3V2O8", "space_group": "R-3m", "share_of_atoms": 0.413, "formation_energy_eV_per_atom": -3.077, "structure_is_from": "the Materials Project"}, {"formula": "V", "share_of_atoms": 0.016}], "energy_above_that_mixture_meV_per_atom": 14}, "notes_on_the_results": {"notes": ["A learned potential took the relaxation's first steps, and DFT finished it. Its relaxation looked for no distortion of lower symmetry, except any that an order of spins or orbitals brings. A separate calculation of its harmonic phonons, in the same method, gave an imaginary mode. That may mean that the crystal would distort at 0 K, but in a metal or a magnet it can also be only an error of that calculation. These values are for the structure as given.", "Through its 9 O, Ba shares faces with 5 Ba and 4 V, edges with 4 Ba, and corners with 8 Ba and 1 V. Through its 6 O, V shares faces with 8 Ba, and corners with 2 Ba and 4 V (V–O–V 180°).", "The crystal lies 21 meV per atom above another structure of this formula, one from the Materials Project in space group P2_1/c. That structure has a formation energy of −2.958 eV per atom and 17.3 Å³ per atom, and is listed with 28 atoms in its primitive cell. On its own mesh of k-points, that structure's gap is 1.1 eV in r²SCAN+U (a full calculation may find another magnetic order, and a gap that differs by about 1 eV). The Materials Project or the COD lists a sample in that space group.", "The relaxed crystal is itself among the listed phases, one built by analogy.", "The lowest calculated mixture of competing phases rests on the fitted energy of V, with which that metal's compounds are usually off by 0.1 eV for each of its atoms, and seldom by over 0.3. Alloys and other metal-rich compounds of V are left out in r²SCAN+U, and one of them might lower the mixture.", "Occupations of the d shells' natural orbitals, out of 1 for each spin, with U = 1 eV on V: V, majority 0.98, 0.37, 0.27, 0.24 × 2 and minority 0.32, 0.26, 0.20 × 2, 0.14.", "The electrons with a U may settle in several states, and this is the lowest that a search found in this cell."]}, "run_times": {"relaxation_and_ground_state": ["The learned potential PET-OMat, first guess at the structure, which DFT may not use (7 atoms): 8 s on 4 vCPUs (AMD EPYC).", "r²SCAN+U single point, 14 runs: from 5 s (7 atoms, 200 k-points, light settings) to 19 s (14 atoms, 48 k-points, spin-polarised) on 4 vCPUs (AMD EPYC), summing to 2.5 min.", "r²SCAN+U single point, 3 runs (14 atoms, spin-polarised): from 5 s (144 k-points, light settings) to 12 s (256 k-points) on 16 vCPUs (AMD EPYC), summing to 25 s.", "r²SCAN+U search for the lowest filling of the orbitals, 3 runs (spin-polarised, light settings): from 6 s to 2.1 min (both of those: 14 atoms, 3×3×3 k-mesh) on 4 vCPUs (AMD EPYC), summing to 2.4 min.", "r²SCAN+U relaxation (7 atoms, 147 k-points, spin-polarised, 6 steps): 16 s on 4 vCPUs (AMD EPYC).", "r²SCAN+U relaxation, 2 runs (14 atoms, spin-polarised): 9 s (200 k-points, 2 steps) and 12 s (96 k-points, 7 steps) on 16 vCPUs (AMD EPYC).", "r²SCAN+U single point with band energies, 2 runs (14 atoms, 200 k-points, spin-polarised): 7 s (bands at 22 k-points) and 8 s (bands at 60 k-points) on 16 vCPUs (AMD EPYC).", "Together these used 37 vCPU-minutes."]}}